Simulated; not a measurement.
{"formula": "RbCd2InCl6", "space_group": "C2/c", "property": "orbital make-up of the electronic states", "method": {"name": "r²SCAN+rVV10, with Löwdin's projections of the states", "program": "our DFT code", "known_error": "In our tests on 61 crystals, our DFT code and VASP agreed within 0.05 eV on a centre and 1 point on a share nine times in ten, but another choice of orbitals often changes a share by 10 to 60% of itself, and typically moves a centre by 0.1 eV, or by 0.3 for an early metal's d and 0.7 for a metal's p."}, "notes": ["Our DFT code projects the states on free atoms' orbitals, made orthogonal by Löwdin's method, and our own script averages over energy, so counts and shares are approximate.", "A shell's centre is the mean energy of the middle 80% of its filled states, over all its element's atoms, and its marks are the means around their 10% and 90% points. Its count includes its share of the bonds, so a formally empty shell has one too.", "In our tests against measurement (in arXiv:1505.05245 and arXiv:2007.11150), r²SCAN put the d states of Zn and Cd 1.6 to 3.2 eV too high.", "Energies are from the valence-band top, and states are counted down to −17 eV. A shell may have gaps between its marks, so its centre is a mean and needn't be a level. Weight in a distant band can pull a mark far out, and the centre too.", "The shares of the highest filled and the lowest empty state are means over any states that are degenerate with them. Those within 0.3 eV can differ, since a flatter band nearby can outweigh that state.", "These states are calculated without spin–orbit coupling, which would split In 5p and Rb 4p.", "The remaining notes are on the crystal's structure and ground state.", "The gap of a halide in r²SCAN+rVV10 is typically 25 to 35% too narrow, by our tests."], "caution": "Some of these results are doubtful; see the notes after them.", "structure": {"cell": {"a": 14.677, "b": 11.117, "c": 7.126, "beta": 96.3}, "sites": [["Rb", "4e", 0, 0.1627, 0.25], ["Cd", "8f", 0.2363, 0.1111, 0.6723], ["In", "4e", 0, 0.5493, 0.25], ["Cl", "8f", 0.1314, 0.3641, 0.0835], ["Cl", "8f", 0.1509, 0.3063, 0.5811], ["Cl", "8f", 0.1436, 0.0338, -0.0452]], "relaxed_in": "r²SCAN+rVV10", "starting_structure": "a calculated one from the Alexandria database"}, "values": {"filled_shells": {"Rb 4p": {"electrons_per_atom": 6.0, "centre_eV": -9.77, "lower_mark_eV": -9.8, "upper_mark_eV": -9.7}, "Cd 4d": {"electrons_per_atom": 10.0, "centre_eV": -7.91, "lower_mark_eV": -8.1, "upper_mark_eV": -7.4}, "In 5s": {"electrons_per_atom": 1.9, "centre_eV": -1.94, "lower_mark_eV": -4.9, "upper_mark_eV": 0.0}, "In 5p": {"electrons_per_atom": 0.9, "centre_eV": null, "lower_mark_eV": null, "upper_mark_eV": -2.1}, "Cl 3p": {"electrons_per_atom": 5.6, "centre_eV": -2.63, "lower_mark_eV": -4.3, "upper_mark_eV": -1.7}}, "shares_within_0.3_eV_of_the_valence_band_top_percent": {"In 5s": 49, "Cl 3p": 45, "In 5p": 1, "Cd 4d": 1, "the rest": 4}, "shares_within_0.3_eV_of_the_conduction_band_bottom_percent": {"In 5p": 35, "Cl 3p": 14, "In 5s": 1, "the rest": 50}, "shares_of_the_highest_filled_state_percent": {"In 5s": 60, "Cl 3p": 37, "the rest": 3}, "shares_of_the_lowest_empty_state_percent": {"In 5p": 21, "Cl 3p": 15, "the rest": 64}}, "ground_state": {"method": "r²SCAN+rVV10", "program": "our DFT code", "energy_above_hull_meV_per_atom": 78, "magnetic_order": "none"}, "notes_on_the_results": {"notes": ["Part of In 5p lies far down, among the s bands, which pull its lower mark down to −15.0 eV, and can pull its centre too, which comes out at −5.62 eV, so neither is given as a value.", "The highest energy at which Rb 4p holds most of the states is −9.70 eV, and the next band begins 1.50 eV above that.", "The rest of the states lies in shells that aren't named, such as most elements' outer s, or in no orbital, as between the atoms. At the conduction-band bottom it is so large that the named shells are a poor description. Most metals' empty p shells aren't projected on, so their neighbours' counts and shares take in part of that weight.", "The remaining notes are on the crystal's structure and ground state.", "The crystal's relaxation moved far from the starting structure."]}, "run_times": {"this_property": ["Our DFT code, r²SCAN+rVV10 single point with density of states (20 atoms, 36 k-points, 392-point k-mesh for the density of states): 84 s on 16 vCPUs (Intel Xeon)."]}}